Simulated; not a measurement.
{"formula": "Na2GeO3", "space_group": "Cmc2_1", "property": "elastic stiffness", "method": {"name": "r²SCAN, from the stresses under strains of about 1% with the atoms relaxed, at 0 K", "program": "dft", "known_error": "In our tests of r²SCAN on semiconductors and insulators without moments, the bulk modulus was typically 6% from the measured one (167 crystals), and the shear modulus 4%, mostly too high (57)."}, "notes": ["The constants are the independent ones, in Voigt's notation, with x along a and y in the plane of a and b.", "The first three moduli are a polycrystal's, as Hill's means of Reuss's and Voigt's bounds, and they give the sound speeds and the Debye temperature. The hydrostatic bulk modulus is a single crystal's, in the limit of zero pressure. The minimum conductivity is Cahill's estimate of what vibrations alone would carry in the same solid fully disordered, at high temperature, and isn't the crystal's.", "An elastically stable crystal can still have unstable vibrations.", "The remaining notes are on the crystal's structure and ground state.", "The gap in r²SCAN is typically 20 to 30% too narrow, by our tests."], "structure": {"cell": {"a": 10.85, "b": 6.219, "c": 4.888}, "sites": [["Na", "8b", 0.1676, 0.161, 0], ["Ge", "4a", 0, 0.3358, 0.4626], ["O", "4a", 0, 0.3946, 0.0975], ["O", "8b", 0.1367, 0.2039, 0.5235]], "relaxed_in": "r²SCAN", "starting_structure": "a measured one from the Crystallography Open Database"}, "values": {"bulk_modulus_GPa": 60.9, "shear_modulus_GPa": 30.2, "young_modulus_GPa": 77.6, "poisson_ratio": 0.29, "elastically_stable": true, "elastic_constants_GPa": {"C11": 118, "C12": 54.6, "C13": 34.2, "C22": 98.3, "C23": 37.3, "C33": 88.2, "C44": 46.8, "C55": 35.6, "C66": 17.7}, "density_g_per_cm3": 3.36, "hydrostatic_bulk_modulus_GPa": 60.0, "bulk_modulus_bounds_GPa": [60.0, 61.9], "shear_modulus_bounds_GPa": [28.4, 31.9], "universal_anisotropy_index": 0.65, "bulk_over_shear_modulus": 2.02, "young_moduli_along_x_y_z_GPa": [85.2, 67.1, 72.0], "linear_compressibilities_along_x_y_z_per_TPa": [3.89, 5.1, 7.67], "longitudinal_sound_speed_km_per_s": 5.49, "transverse_sound_speed_km_per_s": 3.0, "mean_sound_speed_km_per_s": 3.34, "debye_temperature_K": 416, "minimum_lattice_thermal_conductivity_W_per_m_K": 1.1}, "measured": ["Measured: density 3.31 g/cm³ (orthorhombic).", "Measured: density 3.31 g/cm³ (295 K)."], "ground_state": {"method": "r²SCAN", "program": "dft", "energy_above_hull_meV_per_atom": 0, "magnetic_order": "none"}, "run_times": {"this_property": ["r²SCAN relaxation in a fixed cell for the elastic constants, 6 runs (12 atoms, 120 k-points, 5 steps): 9 to 20 s each on 16 vCPUs, summing to 74 s.", "r²SCAN relaxation in a fixed cell for the elastic constants (12 atoms, 120 k-points, 2 steps): 25 s on 4 vCPUs (Intel Xeon).", "Together these used 21 vCPU-minutes."]}}